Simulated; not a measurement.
{"formula": "C3H7CdCl2NO2", "space_group": "Pna2_1", "property": "electric field gradients and quadrupole couplings", "method": {"name": "r²SCAN+rVV10", "program": "dft", "known_error": "In our tests on 74 crystals, 83 quadrupole couplings of various elements lay typically 10% from the measured ones, and within 25% four times in five, though small ones can be far off."}, "notes": ["The gradients are for atoms at rest. Vzz is the tensor's principal value of largest size. A coupling is the size of eQVzz/h, for the isotope's tabulated quadrupole moment Q (Stone, IAEA, INDC(NDS)-0833, 2021). A site's number counts its element's sites in the structure's order.", "Our tests had no ²H, and no ¹⁴N in a molecule. Where water or a CH₃, NH₃ or NH₄ group turns, a measured coupling is an average, and can be far smaller.", "The remaining notes are on the crystal's structure and ground state.", "The gap in r²SCAN+rVV10 is typically 20 to 30% too narrow, by our tests."], "caution": "Some of these results are doubtful; see the notes after them.", "structure": {"cell": {"a": 6.87, "b": 13.218, "c": 7.456}, "sites": [["N", "4a", 0.163, 0.0266, 0], ["H", "4a", 0.0398, 0.4025, 0.0733], ["H", "4a", 0.021, 0.0322, 0.9581], ["H", "4a", 0.0998, 0.3791, 0.8512], ["H", "4a", 0.1681, 0.0474, 0.1328], ["H", "4a", 0.2056, 0.9519, 0.9934], ["H", "4a", 0.231, 0.5667, 0.2488], ["H", "4a", 0.2415, 0.6674, 0.4042], ["Cd", "4a", 0.1759, 0.2257, 0.4244], ["C", "4a", 0.0103, 0.428, 0.9359], ["C", "4a", 0.0794, 0.5365, 0.9207], ["C", "4a", 0.2022, 0.5883, 0.3874], ["O", "4a", 0.0437, 0.3944, 0.4379], ["O", "4a", 0.2394, 0.0533, 0.3958], ["Cl", "4a", 0.0994, 0.8037, 0.6841], ["Cl", "4a", 0.0877, 0.8056, 0.166]], "relaxed_in": "r²SCAN+rVV10", "starting_structure": "a measured one from the Crystallography Open Database"}, "values": {"sites": {"N": {"Vzz_1e21_V_per_m2": 1.73, "asymmetry": 0.81, "isotope": "14N", "quadrupole_coupling_size_MHz": 0.853, "highest_NQR_line_MHz": 0.811}, "H1": {"Vzz_1e21_V_per_m2": 2.65, "asymmetry": 0.04, "isotope": "2H", "quadrupole_coupling_size_MHz": 0.183, "highest_NQR_line_MHz": 0.139}, "H2": {"Vzz_1e21_V_per_m2": 3.01, "asymmetry": 0.04, "isotope": "2H", "quadrupole_coupling_size_MHz": 0.208, "highest_NQR_line_MHz": 0.158}, "H3": {"Vzz_1e21_V_per_m2": 2.67, "asymmetry": 0.04, "isotope": "2H", "quadrupole_coupling_size_MHz": 0.185, "highest_NQR_line_MHz": 0.14}, "H4": {"Vzz_1e21_V_per_m2": 2.93, "asymmetry": 0.05, "isotope": "2H", "quadrupole_coupling_size_MHz": 0.202, "highest_NQR_line_MHz": 0.154}, "H5": {"Vzz_1e21_V_per_m2": 2.84, "asymmetry": 0.03, "isotope": "2H", "quadrupole_coupling_size_MHz": 0.196, "highest_NQR_line_MHz": 0.149}, "H6": {"Vzz_1e21_V_per_m2": 2.71, "asymmetry": 0.08, "isotope": "2H", "quadrupole_coupling_size_MHz": 0.187, "highest_NQR_line_MHz": 0.144}, "H7": {"Vzz_1e21_V_per_m2": 2.68, "asymmetry": 0.07, "isotope": "2H", "quadrupole_coupling_size_MHz": 0.185, "highest_NQR_line_MHz": 0.142}, "Cd": {"Vzz_1e21_V_per_m2": 3.74, "asymmetry": 0.7}, "C1": {"Vzz_1e21_V_per_m2": 1.06, "asymmetry": 0.8}, "C2": {"Vzz_1e21_V_per_m2": 4.06, "asymmetry": 0.43}, "C3": {"Vzz_1e21_V_per_m2": 4.01, "asymmetry": 0.3}, "O1": {"Vzz_1e21_V_per_m2": -13.1, "asymmetry": 0.5, "isotope": "17O", "quadrupole_coupling_size_MHz": 8.14, "highest_NQR_line_MHz": 2.34}, "O2": {"Vzz_1e21_V_per_m2": -10.4, "asymmetry": 0.9, "isotope": "17O", "quadrupole_coupling_size_MHz": 6.43, "highest_NQR_line_MHz": 1.73}, "Cl1": {"Vzz_1e21_V_per_m2": -6.7, "asymmetry": 0.39, "Vzz_axis": "at 85° to its shortest bond (to Cd)", "isotope": "35Cl", "quadrupole_coupling_size_MHz": 13.2, "highest_NQR_line_MHz": 6.78}, "Cl2": {"Vzz_1e21_V_per_m2": -6.97, "asymmetry": 0.03, "Vzz_axis": "towards a neighbouring H", "isotope": "35Cl", "quadrupole_coupling_size_MHz": 13.8, "highest_NQR_line_MHz": 6.88}}}, "ground_state": {"method": "r²SCAN+rVV10", "program": "dft", "energy_above_hull_meV_per_atom": 87, "magnetic_order": "none"}, "notes_on_the_results": {"notes": ["By Löwdin's projections, Cl1's p orbital along the axis of Vzz holds 1.96 electrons, and the two across it 1.87 each on average; Cl2's p orbital along the axis of Vzz holds 1.95 electrons, and the two across it 1.87 each on average. These counts move charge from anions to cations, so they compare only between sites with like neighbours, and to about 0.03 electron. In our tests an imbalance of under 0.2 electron followed the gradient poorly.", "Where the asymmetry is near 1, Vzz's sign and axis say little.", "The remaining notes are on the crystal's structure and ground state.", "Its volume ends 5% smaller and its cell's c ends 6% shorter than in the measured structure from which it began. The calculation leaves out thermal and zero-point expansion."]}, "run_times": {"this_property": ["r²SCAN+rVV10 single point with electric field gradients (64 atoms, 72 k-points): 37 s on 16 vCPUs (AMD EPYC).", "r²SCAN+rVV10 single point (64 atoms, 72 k-points): 56 s on 16 vCPUs (AMD EPYC).", "Together these used 25 vCPU-minutes."]}}